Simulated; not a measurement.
{"formula": "AgHg2AlS4", "space_group": "I-42m", "property": "point defect", "of": {"defect": "Ni on Al's site"}, "method": {"name": "r²SCAN supercell at one k-point, searched from several starting structures in PBEsol, corrected for its size, and set against HSE06's band edges", "program": "VASP 6.6.1, with our DFT code for the band edges and the permittivity, and pydefect 0.10.1 for the correction", "known_error": "Twenty-nine levels of Ti to Cu, nearly all in tetrahedral semiconductors, were 0.2 eV from measured ones on average, but both in gaps of over 3.5 eV were 0.8 too high; formation energies were 0.5 eV off for Schottky and Frenkel pairs, nearly all in halides, and a like calculation of neutral oxygen vacancies was 0.8 eV off."}, "notes": ["Charges from +3 to −3 were calculated, in a supercell of 48 atoms whose images lie 10.8 Å apart. There, at one mean-value k-point, away from Γ, VASP relaxed 36 defect structures with PBEsol, and then, with r²SCAN, the best at each charge that the defect held. A relaxation stops, often at its first step in the second functional, once it is predicted to gain under 4 meV more in the first or 8 meV in the second, and that gain is counted. One that runs out of steps may have up to 50 meV left. The size correction (after Kumagai and Oba) uses a static permittivity of 12.3 to 17.8 by axis.", "The remaining notes are on the crystal's structure and ground state.", "r²SCAN puts Cu's and Ag's filled d levels too high, so such a compound's gap is typically 0.6 to 1.1 eV too narrow, and can close."], "caution": "Some of these results are doubtful; see the notes after them.", "values": {"host_band_gap_eV": 1.57, "stable_charges": [3, 0, -1], "further_charges_may_be_stable": true, "transition_levels": [{"charges": "+3/0", "above_valence_band_eV": 0.05, "below_conduction_band_eV": 1.51}, {"charges": "0/-1", "above_valence_band_eV": 1.01, "below_conduction_band_eV": 0.56}], "formation_energy_with_fermi_level_at_valence_band_top_eV": {"+3": 0.59, "+2": 0.99, "+1": 0.8, "0": 0.75, "-1": 1.76, "-2": 3.92}, "formation_energy_with_fermi_level_in_mid_gap_eV": 0.75, "growth_for_these_energies": {"favours_the_defect": "most", "chemical_potentials_from_elements_at_0_K_eV": {"Ni": -0.82, "Al": -3.1}, "in_equilibrium_with": ["the phases into which the crystal would decompose, in its place", "solid HgS from the Materials Project", "solid AgAlS₂ from the Materials Project", "solid Ni₃S₄ from the Materials Project", "solid NiS₂ from the Materials Project", "solid Ag₂HgS₂ from Alexandria"]}, "unpaired_electrons": {"+3": null, "0": 3, "-1": 2}, "capture_of_a_carrier": {"charge_before": -1, "captures": "hole", "zero_phonon_line_eV": 1.01, "relaxation_energy_eV": 0.25, "mean_phonon_energy_meV": 25, "huang_rhys_factor": 10.0, "classical_barrier_to_nonradiative_capture_eV": 0.59, "emission_peak_if_radiative_eV": 0.76, "emission_width_at_300_K_eV": 0.28}}, "structure": {"cell": {"a": 5.837, "c": 11.056}, "sites": [["Ag", "2a", 0, 0, 0], ["Hg", "4d", 0, 0.5, 0.25], ["Al", "2b", 0, 0, 0.5], ["S", "8i", 0.2283, 0.2283, 0.3865]], "relaxed_in": "r²SCAN", "starting_structure": "a calculated one, made by putting other elements into a structure from the Materials Project or the Crystallography Open Database and relaxing it with the learned potential PET-OMat"}, "ground_state": {"method": "r²SCAN", "program": "our DFT code", "energy_above_hull_meV_per_atom": 22, "magnetic_order": "none"}, "notes_on_the_results": {"notes": ["Aligned by the mean electrostatic potential, HSE06's valence-band top lies 0.49 eV below r²SCAN's, and its conduction-band bottom 0.21 eV above r²SCAN's, whose gap is 0.86 eV with the supercell's settings. These values leave out spin–orbit coupling, which narrows the ground state's gap by 0.03 eV. Unless it is said below, a deep level stays put while those edges move, so its depth changes by that edge's shift.", "The level (+3/0) takes more than one electron at once (negative U), and there the charge +2 lies 0.35 eV higher and +1 lies 0.10 eV higher.", "At a charge of −1, with two unpaired electrons and 76% of the atoms' spin on one Ni, it has 4 S at 2.24 Å, where Al had 4 S at 2.26 Å. At a charge of 0, with three unpaired electrons and 57% of the atoms' spin on one Ni, it has 4 S at 2.22 Å, where Al had 4 S at 2.26 Å. At a charge of +3, it has 4 S at 2.09 to 2.19 Å, where Al had 4 S at 2.26 Å, and lies 0.3 Å off the site, and 2 S atoms have moved 0.9 Å off their sites, and two S have formed a bond of 2.05 Å.", "These energies put the crystal 22 meV per atom above its competing phases of other formulas, which is within the functional's error, so it is taken as level with them, which narrows the chemical potentials' range or fixes them.", "At a charge of −1 the defect can capture a hole from the valence-band top, which frees 1.01 eV. The atoms then move, by 3.0 amu^½ Å in mass-weighted distance, and give 0.25 eV to phonons, so the emission peaks at 0.76 eV. Of that relaxation, 0.13 eV is the correction for the cell's size, mostly for the ions' polarisation beyond it. The motion and its forces are only those within the cell. By the forces that set off that motion, the phonons' mean energy is 25 meV, and so the Huang–Rhys factor is 10.0. That makes the band 0.18 eV wide at half its height in the cold, and 0.28 eV at 300 K. The two states' parabolas cross 0.59 eV up, which is the classical barrier to capture without light. Any error in HSE06's gap passes into these energies. Stiff modes rule the phonons' mean energy, so the Huang–Rhys factor is a lower bound. This isn't the light of a transition within Ni's own d or f shells, which wasn't calculated. In our tests in GaN, this method's emission peaks were 0.15 to 0.9 eV too low.", "Where Ni has a partly filled d or f shell, its levels are less sure, since r²SCAN misplaces such a shell. At a charge of +3 a state with two unpaired electrons lay lowest in PBEsol, but had some of its charge in a band. So the one that was kept, with no unpaired electrons, may be an excited state, and that charge more stable than it seems. That near the valence-band top, and at so high a charge, (+3/0) may not lie in the gap at all, given the error of the correction for the cell's size.", "With the Fermi level at the valence-band top, the formation energy is 6.57 eV at a charge of −3. By these runs that charge is never stable, and in a larger cell the defect may not keep it.", "The level (+3/0) lies inside r²SCAN's own valence band, and would leave the gap if it moved with that edge to HSE06's. Only the nearest neighbours are listed, so longer bonds may be left out."]}, "run_times": {"this_property": ["Our DFT code, HSE06 single point with band energies (8 atoms, 75 k-points, bands at 2 k-points): 39 s on 16 vCPUs (AMD EPYC).", "Our DFT code, r²SCAN single point with band energies (8 atoms, 5×5×5 k-mesh, bands at 4 k-points): 10 s on 4 vCPUs (AMD EPYC).", "Our DFT code, r²SCAN DFPT Γ-point phonons, permittivity and Born charges with their ground state (8 atoms, 147 k-points, 8×8×8 k-mesh for the density and further k-points of its own for the field's response): 38 s on 16 vCPUs (AMD EPYC).", "Our DFT code, r²SCAN DFPT Γ-point phonons with their ground state (8 atoms, 432 k-points): 45 s on 16 vCPUs (AMD EPYC).", "pydefect, finite-size charge corrections, 40 runs: 2 to 5 s each on 4 vCPUs, summing to 96 s.", "Its runs, timed or not, include those on the perfect crystal, and any on an element, but not those behind its hull of competing phases."]}}